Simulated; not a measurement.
{"formula": "CoCrSe2", "space_group": "Pmm2", "property": "lattice thermal conductivity", "of": {"temperature_K": 600}, "method": {"name": "the phonons' Boltzmann equation with three-phonon, four-phonon and isotope scattering but none by electrons or spins, and wave-like tunnelling between branches, on forces from r²SCAN+rVV10", "program": "The DFT code, phono3py 4.13 and FourPhonon 1.3, with our own scripts for the force constants", "known_error": "In our test on six metals, against the lattice's part in published calculations that have the electrons' scattering, three came within 15% and three were about 2 to 4 times too high, and four carbides and nitrides that we checked for their high values were 4 to 9 times too high."}, "notes": ["The crystal is taken as perfectly ordered, and any mixing of its elements on one kind of site, as in a solid solution, would usually lower the conductivity, and greatly if their masses differ widely.", "The conductivity is a mean over directions, for the perfect lattice as it is at 0 K, whether or not that survives to this temperature.", "The force constants were fitted to the forces in 140 randomly displaced supercells, without the long-range forces of Born charges, which need a gap.", "Across weak bonds the value is the least sure: in three layered crystals, other random supercells moved it by 11 to 24%, and the ratio of the best direction to the worst by up to 37%.", "The forces are those of the antiferromagnetic state that was calculated, at 0 K. Heat that the spins carry is left out, and so is their scattering of phonons. That scattering would lower the lattice's part, above all where the spins are disordered.", "The strongest bonds set the cubic forces' share, which says little of a loosely held atom.", "The carriers' medians are weighted by the heat that each mode carries, and that of the free path needn't be the product of the other two. These medians follow whichever modes still carry the heat, so more scattering can raise them.", "The carriers' speed along a direction is only its part that way, and the figures that name no direction are of the mean.", "Branches are counted from the lowest at each wavevector.", "The phonons' mesh has 3,757 wavevectors, and a listed mode's share of the heat is that of all its equivalent wavevectors together. The modes nearest Γ also stand for the longer waves that the mesh misses, so their shares, and those of the lowest frequencies, depend on the mesh. The four-phonon rates are sampled at random, so the lifetime and share of a mode that is scattered mostly that way can be far off.", "Tunnelling between branches is in the conductivity, and is left out of the shares of the heat and of the medians.", "The grains' walls are taken to scatter every phonon. The values by axis within one grain include tunnelling.", "An element's sites are numbered in the order in which the structure lists them.", "The heat capacity and the diffusivity too are the vibrations' alone.", "The supercells' electrons are smeared by 0.2 eV, which weakens any anomaly that comes from the Fermi surface.", "Wavevectors q are in the reciprocal axes of the conventional cell.", "The remaining notes are on the crystal's structure and ground state.", "Without a U, r²SCAN+rVV10 can turn an insulating sulfide or selenide with moments into a metal, as r²SCAN did GaV₄S₈ in our tests, though most such metals had no gap in HSE06 either.", "r²SCAN+rVV10 can give a metal moments that are too large, or that the real one lacks, and can choose the wrong order.", "r²SCAN puts the magnetic metals Cr, Fe and Co too low in energy beside many of their compounds, so this crystal's energy above the hull may be too high."], "structure": {"cell": {"a": 3.852, "b": 3.874, "c": 5.521}, "sites": [["Co", "1a", 0, 0, 0], ["Cr", "1d", 0.5, 0.5, 0.0043], ["Se", "1b", 0, 0.5, 0.7425], ["Se", "1c", 0.5, 0, 0.264]], "relaxed_in": "r²SCAN+rVV10", "starting_structure": "a calculated one from the Alexandria database"}, "values": {"conductivity_W_per_m_K": 4.1, "conductivity_by_axis_W_per_m_K": {"a": 5.6, "b": 6.0, "c": 0.84}, "isotopically_pure_conductivity_W_per_m_K": 4.2, "conductivity_in_100_nm_grains_W_per_m_K": 2.8, "conductivity_by_axis_within_one_100_nm_grain_W_per_m_K": {"a": 3.9, "b": 4.0, "c": 0.54}, "frequency_below_which_heat_is_carried_in_100_nm_grains_cm-1": {"50%": 52, "90%": 118}, "percent_of_heat_by_the_lowest_three_branches_in_100_nm_grains": 89, "lattice_thermal_diffusivity_mm2_per_s": 2.1, "isochoric_heat_capacity_MJ_per_m3_K": 1.97, "heat_carriers": {"median_free_path_nm": 30, "median_speed_km_per_s": 2.1, "median_lifetime_ps": 13, "percent_of_heat_capacity_that_carries_half_the_heat": 1.7}, "heat_carriers_along_the_best_direction": {"median_speed_km_per_s": 1.9, "median_lifetime_ps": 12, "percent_of_heat_capacity_that_carries_half_the_heat": 1.0}, "heat_carriers_along_the_worst_direction": {"median_speed_km_per_s": 1.1, "median_lifetime_ps": 25, "percent_of_heat_capacity_that_carries_half_the_heat": 0.28}, "frequency_below_which_heat_is_carried_cm-1": {"50%": 44, "90%": 100}, "percent_of_heat_by_frequency_cm-1": {"0 to 20": 16, "20 to 40": 30, "40 to 60": 25, "60 to 80": 13, "80 to 100": 6, "100 to 120": 3, "120 to 140": 3, "over 140": 4}, "percent_of_heat_by_branch": {"1": 21, "2": 31, "3": 41, "4": 3, "5": 2, "6": 0, "7 to 12": 3}, "modes_that_carry_the_most_heat": [{"branch": 3, "at": "q = (0, 1/17, 0)", "equivalent_wavevectors": 2, "frequency_cm-1": 19, "speed_km_per_s": 3.7, "lifetime_ps": 180, "percent_of_heat": 3.3}, {"branch": 3, "at": "q = (1/17, 1/17, 1/13)", "equivalent_wavevectors": 8, "frequency_cm-1": 31, "speed_km_per_s": 3.8, "lifetime_ps": 41, "percent_of_heat": 2.4}, {"branch": 3, "at": "q = (1/17, 0, 0)", "equivalent_wavevectors": 2, "frequency_cm-1": 19, "speed_km_per_s": 3.6, "lifetime_ps": 140, "percent_of_heat": 2.4}, {"branch": 3, "at": "q = (1/17, 1/17, 0)", "equivalent_wavevectors": 4, "frequency_cm-1": 30, "speed_km_per_s": 4.0, "lifetime_ps": 54, "percent_of_heat": 2.0}, {"branch": 3, "at": "q = (0, 1/17, 1/13)", "equivalent_wavevectors": 4, "frequency_cm-1": 21, "speed_km_per_s": 3.4, "lifetime_ps": 58, "percent_of_heat": 1.5}, {"branch": 2, "at": "q = (1/17, 0, 0)", "equivalent_wavevectors": 2, "frequency_cm-1": 13, "speed_km_per_s": 2.5, "lifetime_ps": 140, "percent_of_heat": 1.3}, {"branch": 3, "at": "q = (1/17, 0, 1/13)", "equivalent_wavevectors": 4, "frequency_cm-1": 21, "speed_km_per_s": 3.3, "lifetime_ps": 50, "percent_of_heat": 1.2}, {"branch": 2, "at": "q = (0, 1/17, 0)", "equivalent_wavevectors": 2, "frequency_cm-1": 13, "speed_km_per_s": 2.6, "lifetime_ps": 120, "percent_of_heat": 1.1}], "heat_capacity_weighted_anharmonic_linewidth_percent_of_frequency": 2.7, "cubic_forces_at_classical_thermal_displacements_percent_of_harmonic": 29, "four_phonon_percent_of_heat_carrying_phonons_scattering": 17, "tunnelling_percent_of_conductivity": 1}, "ground_state": {"method": "r²SCAN+rVV10", "program": "dft", "energy_above_hull_meV_per_atom": 179, "magnetic_order": "antiferromagnetic"}, "notes_on_the_results": {"notes": ["In r²SCAN+rVV10 the crystal has no gap, or one of under 0.1 eV. Heat that electrons carry, which is most of a good metal's, is left out, and so is their scattering of phonons. In our test, InAs, InSb and black phosphorus, whose calculated gaps are under 0.1 eV, came within 13% of their measured conductivities. Cu, TiC and θ-TaN came within 15% of the lattice's part in published calculations that have that scattering, but W was 4 times as high. Al was about 2 to 3.5 times as high as published even without it. TiN, HfN, TaC and NbC, which were checked for their high values, were 4 to 9 times as high as published lattice parts.", "The conductivity would be 24% higher without four-phonon scattering, and 7% lower in the relaxation-time approximation.", "Our own correction for the longest sound waves, which phono3py's mesh samples poorly, gives 8% of the conductivity.", "By the fitted force constants, the lowest optical mode at Γ is 118 cm⁻¹, moving the atoms mostly along a, with 82% of its kinetic energy on Se (45% on Se2 and 37% on Se1) and 12% on Cr; and the lowest mode of the waves that double the cell, at q = (0, 0, 1/2), is 31 cm⁻¹, moving the atoms mostly along a, with 58% of its kinetic energy on Se (29% on Se1 and 29% on Se2), 22% on Co and 20% on Cr. Under 40 cm⁻¹ the fit can be off by tens of cm⁻¹, and can hide a weak instability. A mode can be low because its atoms are heavy, so these shares needn't show which atom is held most loosely.", "A separate calculation of its harmonic spectrum, by frozen waves, found no imaginary mode at its own wavevectors.", "The remaining notes are on the crystal's structure and ground state.", "The crystal's structure is within 0.1 Å of space group P-4m2.", "The crystal's relaxation began in space group Pm with 4 atoms in the primitive cell, and ended within 0.03 Å of the higher symmetry of space group Pmm2."]}, "run_times": {"this_property": ["Drawing of randomly displaced supercells: 1 s on 4 vCPUs (AMD EPYC).", "r²SCAN+rVV10 single point, 144 runs (spin-polarised): from 45 s (24 atoms, 45 k-points) to 4.2 min (24 atoms, 112 k-points) on 16 vCPUs (AMD EPYC), summing to 4.4 h.", "phono3py and FourPhonon, phonon Boltzmann transport with three-phonon scattering and randomly sampled four-phonon processes, after a fit of force constants to given forces (4 atoms, 3,757 three-phonon q-points): 5.5 min on 16 vCPUs (AMD EPYC).", "Together these used 73 vCPU-hours."]}}